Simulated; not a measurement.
{"formula": "BiCoSe", "space_group": "P2_13", "property": "point defect", "of": {"defect": "P on Se's site"}, "method": {"name": "HSE06 supercell at one k-point, with the atoms held where r²SCAN left them after a search in PBEsol, and corrected for its size", "program": "VASP 6.6.1, with our DFT code for the band gap and the permittivities, and pydefect 0.10.1 for the correction"}, "notes": ["Charges from +1 to −1 were calculated, in a supercell of 48 atoms whose images lie 10.6 Å apart. There, at one mean-value k-point, away from Γ, VASP relaxed eight defect structures with PBEsol, and then, with r²SCAN, the best at each charge that the defect held. A relaxation stops, often at its first step in the second functional, once it is predicted to gain under 4 meV more in the first or 8 meV in the second, and that gain is counted. One that runs out of steps may have up to 50 meV left. The size correction (after Kumagai and Oba) uses a static permittivity of 35, from our DFT code's perturbation theory with r²SCAN. That functional gives this crystal a direct gap of only 0.54 eV, so the permittivity is a rough one, from a coarse k-mesh that avoids the points of high symmetry.", "HSE06 may make the gap of a non-magnetic compound of Co far too wide, as it does pyrite's by over 1 eV, so levels may lie nearer one edge or both than is given.", "The remaining notes are on the crystal's structure and ground state.", "Without spin–orbit coupling, the gap in r²SCAN of a compound of Pb, Bi or Po can be far wider than the real one, as it is in PbTe and Bi₂Te₃.", "With spin–orbit coupling a gap in r²SCAN is usually too narrow, so it needn't be nearer the real one than the gap without.", "r²SCAN puts the magnetic metals Cr, Fe and Co too low in energy beside many of their compounds, so this crystal's energy above the hull may be too high."], "caution": "Some of these results are doubtful; see the notes after them.", "values": {"host_band_gap_eV": 0.82, "stable_charges": null, "transition_levels": null}, "structure": {"cell": {"a": 6.133}, "sites": [["Bi", "4a", 0.3658, 0.3658, 0.3658], ["Co", "4a", 0.0172, 0.0172, 0.0172], ["Se", "4a", 0.6257, 0.6257, 0.6257]], "relaxed_in": "r²SCAN", "starting_structure": "a calculated one from the Alexandria database"}, "ground_state": {"method": "r²SCAN", "program": "our DFT code", "energy_above_hull_meV_per_atom": 115, "magnetic_order": "none"}, "notes_on_the_results": {"notes": ["VASP then ran HSE06 on two of the defect's structures and on the perfect cell, with the atoms held. Those are the states that were stable in r²SCAN or might become so, and the hybrid hasn't tested any other charge. The valence-band top is the perfect cell's highest level, moved by r²SCAN's step from its k-point to the true top, and the gap of 0.8 eV is HSE06's by our DFT code. These values leave out spin–orbit coupling, which narrows the ground state's gap by 0.11 eV.", "The defect seems to be neutral at every Fermi level, with no level found in the gap. No positive state was found to be stable in the gap. No negative state was found to be stable in the gap.", "Counting from the valence-band top, the study from r²SCAN's energies, in the same gap, has (0/−1) shallow, under 0.01 eV from the valence-band top by a hydrogen-like model.", "At a charge of 0, with one unpaired electron, it has 3 Co at 2.31 to 2.34 Å and 1 Bi at 2.72 Å, where Se had 3 Co at 2.45 Å and 1 Bi at 2.76 Å.", "At a charge of 0 the host's own atoms have taken moments in the hybrid, which the runs without spin lack. That can make it far too stable, so these levels and energies can't be trusted.", "In our runs such a defect very seldom keeps an odd electron at every Fermi level, so another stable charge and its level may well have been missed. Only the nearest neighbours are listed, so longer bonds may be left out.", "The remaining notes are on the crystal's structure and ground state.", "Learned potentials relaxed some other structures of this formula and put them higher, and DFT didn't calculate them, so one may still be lower."], "on_the_method": {"known_error": "Only two deep acceptors' levels were checked, which were 0.06 and 0.13 eV deeper than measured."}}, "run_times": {"this_property": ["Our DFT code, HSE06 single point with band energies (12 atoms, 54 k-points, bands at 3 k-points): 2.3 min on 16 vCPUs (Intel Xeon).", "Our DFT code, HSE06 single point (12 atoms, 54 k-points): 58 s on 16 vCPUs (Intel Xeon).", "Our DFT code, r²SCAN single point with band energies (12 atoms, 5×5×5 k-mesh, bands at 4 k-points): 24 s on 4 vCPUs (Intel Xeon).", "Our DFT code, r²SCAN DFPT permittivity and Born charges with their ground state (12 atoms, 32 k-points): 28 min on 4 vCPUs (Intel Xeon).", "Our DFT code, r²SCAN DFPT Γ-point phonons with their ground state (12 atoms, 32 k-points): 23 min on 16 vCPUs (Intel Xeon).", "pydefect, finite-size charge corrections, 8 runs: 2 to 3 s each on 4 vCPUs (AMD EPYC), summing to 17 s.", "Its runs, timed or not, include those on the perfect crystal, and the semilocal search for the defect's structures."]}}